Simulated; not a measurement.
{"formula": "Lu3(SeO3)4F", "space_group": "P6_3", "property": "lattice thermal conductivity", "of": {"temperature_K": 300}, "method": {"name": "the phonons' Boltzmann equation with three-phonon, four-phonon and isotope scattering, and wave-like tunnelling between branches, on forces from r²SCAN", "program": "The DFT code, phono3py 4.13 and FourPhonon 1.3, with our own scripts for the force constants", "known_error": "In our test of r²SCAN near 300 K on 44 crystals that are bonded in three dimensions, it lay typically 13% above single crystals' measured values and 50% above polycrystals', and one in ten was off by a factor of 2."}, "notes": ["The conductivity is a mean over directions, for the perfect lattice as it is at 0 K, whether or not that survives to this temperature.", "The force constants were fitted to the forces in 48 randomly displaced supercells, with Born charges found by perturbation theory with r²SCAN.", "The strongest bonds set the cubic forces' share, which says little of a loosely held atom.", "The carriers' medians are weighted by the heat that each mode carries, and that of the free path needn't be the product of the other two. These medians follow whichever modes still carry the heat, so more scattering can raise them.", "Branches are counted from the lowest at each wavevector.", "The phonons' mesh has 125 wavevectors, and a listed mode's share of the heat is that of all its equivalent wavevectors together. The modes nearest Γ also stand for the longer waves that the mesh misses, so their shares, and those of the lowest frequencies, depend on the mesh. The four-phonon rates are sampled at random, so the lifetime and share of a mode that is scattered mostly that way can be far off.", "Tunnelling between branches is in the conductivity, and is left out of the shares of the heat and of the medians.", "An element's sites are numbered in the order in which the structure lists them.", "Wavevectors q are in the reciprocal axes of the conventional cell.", "The remaining notes are on the crystal's structure and ground state.", "The gap in r²SCAN is typically 20 to 30% too narrow, by our tests."], "values": {"conductivity_W_per_m_K": 1.2, "conductivity_by_axis_W_per_m_K": {"a": 0.91, "b": 0.91, "c": 1.8}, "isotopically_pure_conductivity_W_per_m_K": 1.2, "conductivity_in_100_nm_grains_W_per_m_K": 1.0, "conductivity_by_axis_within_one_100_nm_grain_W_per_m_K": {"a": 0.76, "b": 0.76, "c": 1.5}, "frequency_below_which_heat_is_carried_in_100_nm_grains_cm-1": {"50%": 40, "90%": 135}, "percent_of_heat_by_the_lowest_three_branches_in_100_nm_grains": 61, "lattice_thermal_diffusivity_mm2_per_s": 0.56, "isochoric_heat_capacity_MJ_per_m3_K": 2.13, "heat_carriers": {"median_free_path_nm": 18, "median_speed_km_per_s": 1.9, "median_lifetime_ps": 9.0, "percent_of_heat_capacity_that_carries_half_the_heat": 0.52}, "frequency_below_which_heat_is_carried_cm-1": {"50%": 32, "90%": 109}, "percent_of_heat_by_frequency_cm-1": {"0 to 20": 14, "20 to 40": 41, "40 to 60": 27, "60 to 80": 5, "80 to 100": 2, "100 to 120": 2, "120 to 140": 2, "140 to 160": 1, "160 to 180": 1, "180 to 200": 1, "over 200": 4}, "percent_of_heat_by_branch": {"1": 24, "2": 31, "3": 10, "4": 15, "5": 2, "6": 1, "7 to 120": 16}, "modes_that_carry_the_most_heat": [{"branch": 2, "at": "q = (1/5, 0, 0)", "equivalent_wavevectors": 6, "frequency_cm-1": 17, "speed_km_per_s": 2.1, "lifetime_ps": 36, "percent_of_heat": 9.9}, {"branch": 2, "at": "q = (1/5, 0, 1/5)", "equivalent_wavevectors": 12, "frequency_cm-1": 30, "speed_km_per_s": 2.2, "lifetime_ps": 15, "percent_of_heat": 9.5}, {"branch": 4, "at": "q = (1/5, 0, 1/5)", "equivalent_wavevectors": 12, "frequency_cm-1": 46, "speed_km_per_s": 3.2, "lifetime_ps": 6.0, "percent_of_heat": 7.9}, {"branch": 1, "at": "q = (1/5, 0, 1/5)", "equivalent_wavevectors": 12, "frequency_cm-1": 26, "speed_km_per_s": 2.0, "lifetime_ps": 13, "percent_of_heat": 6.3}, {"branch": 3, "at": "q = (1/5, 0, 0)", "equivalent_wavevectors": 6, "frequency_cm-1": 28, "speed_km_per_s": 3.1, "lifetime_ps": 9.2, "percent_of_heat": 5.3}, {"branch": 4, "at": "q = (0, 0, 1/5)", "equivalent_wavevectors": 2, "frequency_cm-1": 41, "speed_km_per_s": 4.0, "lifetime_ps": 10, "percent_of_heat": 4.8}, {"branch": 1, "at": "q = (1/5, 0, 0)", "equivalent_wavevectors": 6, "frequency_cm-1": 14, "speed_km_per_s": 1.4, "lifetime_ps": 34, "percent_of_heat": 4.3}, {"branch": 2, "at": "q = (0, 0, 1/5)", "equivalent_wavevectors": 2, "frequency_cm-1": 23, "speed_km_per_s": 2.1, "lifetime_ps": 27, "percent_of_heat": 3.6}], "heat_capacity_weighted_anharmonic_linewidth_percent_of_frequency": 3.0, "cubic_forces_at_classical_thermal_displacements_percent_of_harmonic": 15, "four_phonon_percent_of_heat_carrying_phonons_scattering": 28, "tunnelling_percent_of_conductivity": 27}, "structure": {"cell": {"a": 9.918, "c": 7.051}, "sites": [["Lu", "6c", 0.0694, 0.5262, 0], ["Se", "2b", "1/3", "2/3", 0.5943], ["Se", "6c", 0.1374, 0.2999, 0.2798], ["O", "6c", 0.0812, 0.7231, 0.4442], ["O", "6c", 0.0915, 0.4466, 0.2949], ["O", "6c", 0.1236, 0.7646, 0.0712], ["O", "6c", 0.1585, 0.5428, 0.7015], ["F", "2b", "1/3", "2/3", 0.0308]], "relaxed_in": "r²SCAN", "starting_structure": "a measured one from the Crystallography Open Database"}, "ground_state": {"method": "r²SCAN", "program": "dft", "energy_above_hull_meV_per_atom": 0, "magnetic_order": "none"}, "notes_on_the_results": {"notes": ["The conductivity would be 33% higher without four-phonon scattering, and unchanged in the relaxation-time approximation.", "Our own correction for the longest sound waves, which phono3py's mesh samples poorly, gives 16% of the conductivity.", "The grains' walls are taken to scatter every phonon. The conductivity in grains includes 0.32 W/(m K) of tunnelling, which was calculated again with the walls' scattering added to the modes' widths. The values by axis within one grain include tunnelling.", "Tunnelling isn't calculated again for the mean values without four-phonon scattering and with one isotope of each element, but is held at 0.32 W/(m K).", "By the fitted force constants, the lowest optical mode at Γ is 33 cm⁻¹, moving the atoms mostly perpendicular to c, with 57% of its kinetic energy on Lu, 29% on Se (29% on Se2) and 14% on O; and the lowest mode of the waves that double the cell, at M, is 19 cm⁻¹, moving the atoms mostly perpendicular to c, with 53% of its kinetic energy on Lu, 30% on Se (25% on Se2) and 17% on O. Under 40 cm⁻¹ the fit can be off by tens of cm⁻¹, and can hide a weak instability. A mode can be low because its atoms are heavy, so these shares needn't show which atom is held most loosely.", "A separate calculation of its harmonic spectrum, by frozen waves, found no imaginary mode at its own wavevectors."]}, "run_times": {"this_property": ["Drawing of randomly displaced supercells: 3 s on 4 vCPUs (AMD EPYC).", "r²SCAN single point, 52 runs: from 9 s (160 atoms, 1 k-point) to 76 s (160 atoms, 2 k-points) on 16 vCPUs, summing to 28 min.", "r²SCAN DFPT permittivity and Born charges with their ground state (40 atoms, 36 k-points, further k-points of its own for the field's response): 1.7 min on 16 vCPUs (Intel Xeon).", "phono3py and FourPhonon, phonon Boltzmann transport with three-phonon scattering and randomly sampled four-phonon processes, after a fit of force constants to given forces (40 atoms, 125 three-phonon q-points): 8.8 min on 16 vCPUs (AMD EPYC).", "Together these used 10 vCPU-hours."]}}